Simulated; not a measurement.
{"formula": "Ni4GaAl", "space_group": "C2/m", "property": "electric field gradients and quadrupole couplings", "method": {"name": "r²SCAN", "program": "our DFT code", "known_error": "In our tests on 74 crystals, 83 quadrupole couplings of various elements lay typically 10% from the measured ones, and within 25% four times in five, though small ones can be far off."}, "notes": ["The gradients are for atoms at rest. Vzz is the tensor's principal value of largest size. A coupling is the size of eQVzz/h, for the isotope's tabulated quadrupole moment Q (Stone, IAEA, INDC(NDS)-0833, 2021). A site's number counts its element's sites in the structure's order."], "caution": "Some of these results are doubtful; see the notes after them.", "structure": {"cell": {"a": 8.469, "b": 2.634, "c": 6.625, "beta": 113.02}, "sites": [["Ni", "4i", 0.3342, 0, 0.6671], ["Ni", "4i", 0.3363, 0, 0.1683], ["Ga", "2a", 0, 0, 0], ["Al", "2c", 0, 0, 0.5]], "relaxed_in": "r²SCAN", "starting_structure": "a calculated one from the Alexandria database"}, "values": {"sites": {"Ni1": {"Vzz_1e21_V_per_m2": -1.84, "asymmetry": 0.33, "isotope": "61Ni", "quadrupole_coupling_size_MHz": 7.2, "highest_NQR_line_MHz": 3.66}, "Ni2": {"Vzz_1e21_V_per_m2": -1.4, "asymmetry": 0.3, "isotope": "61Ni", "quadrupole_coupling_size_MHz": 5.47, "highest_NQR_line_MHz": 2.78}, "Ga": {"Vzz_1e21_V_per_m2": 3.76, "asymmetry": 0.13, "isotope": "69Ga", "quadrupole_coupling_size_MHz": 15.6, "highest_NQR_line_MHz": 7.8}, "Al": {"Vzz_1e21_V_per_m2": 0.61, "asymmetry": 0.26, "Vzz_axis": "along b (towards a neighbouring Al)", "isotope": "27Al", "quadrupole_coupling_size_MHz": 2.18, "highest_NQR_line_MHz": 0.645}}}, "ground_state": {"method": "r²SCAN", "program": "our DFT code", "energy_above_hull_meV_per_atom": 90, "magnetic_order": "none"}, "notes_on_the_results": {"notes": ["By Löwdin's projections, Al's p orbital along the axis of Vzz holds 0.78 electrons, and the two across it 0.89 each on average. These counts move charge from anions to cations, so they compare only between sites with like neighbours, and to about 0.03 electron. In our tests an imbalance of under 0.2 electron followed the gradient poorly.", "The gradient at Ni1 and Ni2 is less sure than the known error says. In our repeats of gradients over 0.3 × 10²¹ V/m² that passed our other checks, our DFT code's and VASP's sizes differed by over a quarter at 17 of 48 sites of Ni and 12 of 44 of Ir, against 4% of all others.", "At Ni1, Ni2 and Ga, a coarser mesh of k-points may change the gradient by up to a quarter, or by 0.04 × 10²¹ V/m² where it is small."]}, "run_times": {"this_property": ["Our DFT code, r²SCAN single point with electric field gradients, 2 runs (6 atoms): 17 s (2,904 k-points) and 30 s (5,880 k-points) on 16 vCPUs (AMD EPYC).", "Our DFT code, r²SCAN single point (6 atoms, 1,458 k-points): 39 s on 4 vCPUs (AMD EPYC).", "Together these used 15 vCPU-minutes."]}}